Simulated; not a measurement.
{"formula": "PbNiTeO6", "space_group": "P-31c", "property": "electric field gradients and quadrupole couplings", "method": {"name": "r²SCAN+U (U = 2.4 eV on Ni)", "program": "our DFT code", "known_error": "In our tests on 74 crystals, none a known magnet or with a U, 83 quadrupole couplings lay typically 10% from the measured ones, but small ones can be far off, and in four salts with nearly degenerate d orbitals Fe's Mössbauer splittings were mostly 1.6 to 3 times too large."}, "notes": ["The gradients are for atoms at rest. Vzz is the tensor's principal value of largest size. A coupling is the size of eQVzz/h, for the isotope's tabulated quadrupole moment Q (Stone, IAEA, INDC(NDS)-0833, 2021).", "Spin–orbit coupling is left out, which can move the gradients at and beside Pb and Te. In our tests it moved some heavy elements' by next to nothing, and Bi's in Bi₂Se₃ by over half.", "The gradient at Ni is less sure than the known error says. In our repeats of gradients over 0.3 × 10²¹ V/m² that passed our other checks, our DFT code's and VASP's sizes differed by over a quarter at 17 of 48 sites of Ni and 12 of 44 of Ir, against 4% of all others.", "We haven't compared a gradient at Pb with measurement, so the known error doesn't cover it.", "The gradients are those of the magnetic state, whose order, uneven filling of the orbitals or slight distortion can give a site a gradient or an asymmetry that the structure's symmetry forbids. Where it makes a site's atoms differ, the largest is given. An NQR line leaves out the hyperfine field of that order, which would split it.", "The remaining notes are on the crystal's structure and ground state.", "In our tests on oxides of divalent Mn or Ni, the gap in r²SCAN with a U was mostly too narrow, by up to 1.8 eV.", "r²SCAN+U can choose the wrong magnetic order, or give one to a crystal that really has none."], "values": {"sites": {"Pb": {"Vzz_1e21_V_per_m2": 20.5, "asymmetry": 0.0}, "Ni": {"Vzz_1e21_V_per_m2": -0.26, "asymmetry": 0.0, "isotope": "61Ni", "quadrupole_coupling_size_MHz": 1.02, "highest_NQR_line_MHz": 0.51}, "Te": {"Vzz_1e21_V_per_m2": 3.52, "asymmetry": 0.0}, "O": {"Vzz_1e21_V_per_m2": -13.1, "asymmetry": 0.54, "Vzz_axis": "at 84° to its shortest bond (to Te)", "isotope": "17O", "quadrupole_coupling_size_MHz": 8.08, "highest_NQR_line_MHz": 2.31}}}, "structure": {"cell": {"a": 5.32, "c": 8.768}, "sites": [["Pb", "2c", "1/3", "2/3", 0.25], ["Ni", "2b", 0, 0, 0], ["Te", "2d", "2/3", "1/3", 0.25], ["O", "12i", 0.0334, 0.3608, 0.6269]], "relaxed_in": "r²SCAN+U (U = 2.4 eV on Ni)", "starting_structure": "a calculated one from the Alexandria database"}, "ground_state": {"method": "r²SCAN+U", "program": "our DFT code", "energy_above_hull_meV_per_atom": 86, "magnetic_order": "antiferromagnetic"}, "notes_on_the_results": {"notes": ["By Löwdin's projections, O's p orbital along the axis of Vzz holds 1.88 electrons, and the two across it 1.58 each on average. These counts move charge from anions to cations, so they compare only between sites with like neighbours, and to about 0.03 electron. In our tests such counts followed large changes of a gradient, but not always those of about 10%."]}, "run_times": {"this_property": ["Our DFT code, r²SCAN+U single point with electric field gradients (18 atoms, 245 k-points, spin-polarised): 32 s on 16 vCPUs (Intel Xeon).", "Our DFT code, r²SCAN+U single point (18 atoms, 245 k-points, spin-polarised): 31 s on 16 vCPUs (Intel Xeon).", "Together these used 17 vCPU-minutes."]}}